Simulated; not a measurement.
{"series": "The hops that limit the travel of guests between the sites in zinc-blende ZnS, at the charge +3", "what_changes": "the guest", "about": "These values are gathered from the members' own records, and the series may have further members that aren't given here. A pair of members is compared in the methods that have both. The methods disagree on it if two put it in opposite orders, each by more than any stated margin, and it's otherwise too close to tell if one is within that margin. Signs are counted likewise. A percentage is null where the mean size is within the margin. Agreement between methods doesn't show that they're right.", "quantities": [{"quantity": "the migration volume, in Å³", "methods_and_checks": ["Plane-wave PAW DFT, from supercells' stresses, with each method on its own lattice. This kind missed its check against measurements. The main methods missed five measured migration volumes, all small, by 93% of their mean size on average. Only one was in a host with a gap, germanium, where r²SCAN has the right sign but over twice the size. No saddle's anisotropy was checked. A migration volume can depend on the supercell's size, mostly in oxides and Ge. In r²SCAN a larger supercell changed 13 of 77 migration volumes by over 10% and 0.5 Å³, with a median of 19% among those. Ten of them were among the 32 in oxides, and two among the five in Ge."], "members": [{"member": "an interstitial B", "note": "The atom that moves most is Zn.", "r²SCAN": -7.6, "HSE06": -8.6, "DD-r²SCAN": -8.0}, {"member": "an interstitial Ga", "note": "The atom that moves most is Zn. In its lowest form the added Ga has taken a site of Zn, and the atom between the sites is the Zn that it ousted.", "r²SCAN": 2.9, "HSE06": 4.1, "PBEsol": 2.7}, {"member": "an interstitial La", "note": "The atom that moves most is Zn.", "r²SCAN": 3.1, "HSE06": 3.1, "DD-r²SCAN": 3.0}, {"member": "an interstitial Mo", "r²SCAN": 10.4, "HSE06": 11.8, "PBEsol": 10.2}], "agreement": {"margin": 0.7, "all methods": {"on_each_member's_sign": {"agree": 4, "disagree": 0}, "on_each_pair's_order": {"agree": 5, "disagree": 0, "too_close_to_tell": 1}}, "HSE06 against r²SCAN": {"on_each_member's_sign": {"agree": 4, "disagree": 0}, "on_each_pair's_order": {"agree": 5, "disagree": 0, "too_close_to_tell": 1}, "mean_difference": 0.4, "mean_absolute_difference_as_percent_of_the_mean_size": 15.0, "mean_absolute_difference_in_changes_between_members_as_percent_of_their_mean_size": 15.5}, "DD-r²SCAN against r²SCAN": {"on_each_member's_sign": {"agree": 2, "disagree": 0}, "on_each_pair's_order": {"agree": 1, "disagree": 0}, "mean_difference": -0.25, "mean_absolute_difference_as_percent_of_the_mean_size": 4.7, "mean_absolute_difference_in_changes_between_members_as_percent_of_their_mean_size": 2.8}, "PBEsol against r²SCAN": {"on_each_member's_sign": {"agree": 2, "disagree": 0}, "on_each_pair's_order": {"agree": 1, "disagree": 0}, "mean_difference": -0.2, "mean_absolute_difference_as_percent_of_the_mean_size": 3.0, "mean_absolute_difference_in_changes_between_members_as_percent_of_their_mean_size": 0.0}}}]}